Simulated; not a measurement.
{"formula": "Cd2ZnTe2Se", "space_group": "Cmc2_1", "property": "phonon spectrum", "method": {"name": "harmonic phonons by finite displacements in r²SCAN+rVV10", "program": "The DFT code for the forces and phonopy 4.13 for the interpolation, with our own scripts for the force constants and sums", "known_error": "In our tests of r²SCAN on insulators without moments, the highest optical frequency at Γ, without any longitudinal shift, was typically 1.3% from the measured one (91 crystals) and the entropy at 298 K 1.2% (62), with nine in ten within about 6 and 4%, but one soft polar mode was 30% too low."}, "notes": ["The force constants are from frozen waves at 6 distinct wavevectors, on a superlattice that is at least 14 Å across.", "The LO–TO splitting is from Born charges and ε∞ found by perturbation theory with r²SCAN.", "The optical frequencies at Γ are without the shift of the longitudinal modes.", "The sums over the modes are given whether or not the crystal survives to each temperature, and leave out anharmonicity and thermal expansion.", "An instability between the calculated wavevectors could be missed, as could a weak one to a uniform strain.", "The Debye temperature is that of a Debye spectrum with the same mean frequency, and can lie far from the usual one, which rests on the sound waves.", "The dispersion's lines are in the reciprocal axes of the conventional cell, and run from Γ up to the wave that doubles the primitive cell. A point with * is interpolated, which is least sure for the lowest branches, and can make a real mode imaginary. At ζ = 0 the longitudinal modes have their shift for that direction.", "Wavevectors q are in the reciprocal axes of the conventional cell.", "The values leave out spin–orbit coupling.", "The remaining notes are on the crystal's structure and ground state.", "The gap in r²SCAN+rVV10 is typically 20 to 30% too narrow, by our tests.", "With spin–orbit coupling a gap in r²SCAN+rVV10 is usually too narrow, so it needn't be nearer the real one than the gap without."], "structure": {"cell": {"a": 13.283, "b": 7.594, "c": 7.158}, "sites": [["Cd", "8b", 0.1564, 0.1779, 0], ["Zn", "4a", 0, 0.3558, 0.4768], ["Te", "8b", 0.1562, 0.1794, 0.6063], ["Se", "4a", 0, 0.3562, 0.1321]], "relaxed_in": "r²SCAN+rVV10", "starting_structure": "a calculated one from the Alexandria database"}, "values": {"has_imaginary_modes": false, "highest_frequency_cm-1": 223, "optical_frequencies_at_gamma_cm-1": [32, 32, 47, 49, 56, 56, 58, 60, 60, 69, 113, 113, 121, 123, 129, 134, 136, 143, 147, 147, 150, 150, 157, 161, 164, 167, 168, 179, 181, 185, 196, 205, 211], "highest_longitudinal_frequency_at_gamma_cm-1": 223, "frequencies_at_zone_boundary_cm-1": {"q = (0, 0, 1/2)": [27, 27, 28, 28, 33, 33, 42, 42, 60, 60, 61, 61, 88, 88, 124, 124, 136, 136, 137, 137, 145, 145, 148, 148, 152, 152, 167, 167, 167, 167, 179, 179, 193, 193, 214, 214], "q = (1, 0, 0)": [28, 33, 36, 38, 38, 43, 47, 48, 50, 60, 63, 67, 74, 82, 112, 113, 134, 134, 140, 141, 142, 144, 146, 150, 152, 155, 157, 170, 171, 175, 179, 186, 193, 197, 206, 211], "q = (1/2, 1/2, 0)": [30, 35, 35, 38, 39, 40, 44, 48, 52, 55, 64, 70, 76, 83, 112, 117, 124, 132, 141, 143, 144, 147, 148, 150, 152, 156, 157, 170, 171, 177, 178, 181, 186, 198, 211, 212], "q = (1, 0, 1/2)": [36, 36, 37, 37, 41, 41, 49, 49, 50, 50, 55, 55, 104, 104, 104, 104, 130, 130, 144, 144, 146, 146, 147, 147, 152, 152, 171, 171, 173, 173, 181, 181, 191, 191, 211, 211], "q = (1/2, 1/2, 1/2)": [36, 36, 38, 38, 41, 41, 47, 47, 49, 49, 56, 56, 104, 104, 105, 105, 129, 129, 144, 144, 146, 146, 148, 148, 152, 152, 170, 170, 174, 174, 176, 176, 196, 196, 211, 211]}, "dispersion_cm-1": {"(ζ, 0, 0)": {"ζ = 0": [0, 0, 0, 32, 32, 47, 49, 56, 56, 58, 60, 60, 69, 113, 113, 121, 123, 129, 136, 136, 143, 147, 147, 150, 150, 157, 161, 164, 167, 178, 179, 185, 196, 197, 205, 211], "ζ = 1/2*": [19, 21, 34, 43, 45, 45, 46, 48, 49, 55, 56, 61, 68, 102, 111, 117, 130, 135, 137, 137, 142, 145, 149, 150, 151, 156, 158, 168, 171, 176, 178, 185, 195, 197, 205, 211], "ζ = 1": [28, 33, 36, 38, 38, 43, 47, 48, 50, 60, 63, 67, 74, 82, 112, 113, 134, 134, 140, 141, 142, 144, 146, 150, 152, 155, 157, 170, 171, 175, 179, 186, 193, 197, 206, 211]}, "(0, ζ, 0)": {"ζ = 0": [0, 0, 0, 32, 32, 47, 49, 56, 56, 58, 60, 61, 69, 113, 113, 122, 123, 129, 134, 136, 143, 147, 150, 150, 157, 158, 164, 165, 167, 168, 179, 181, 185, 199, 211, 217], "ζ = 1/2*": [30, 30, 33, 38, 40, 41, 43, 48, 49, 56, 64, 69, 74, 96, 101, 119, 126, 134, 141, 143, 145, 145, 148, 150, 152, 155, 158, 169, 172, 177, 178, 182, 185, 198, 211, 212], "ζ = 1": [28, 33, 36, 38, 38, 43, 47, 48, 50, 60, 63, 67, 74, 82, 112, 113, 134, 134, 140, 141, 142, 144, 146, 150, 152, 155, 157, 170, 171, 175, 179, 186, 193, 197, 206, 211]}, "(0, 0, ζ)": {"ζ = 0": [0, 0, 0, 32, 32, 47, 49, 56, 56, 58, 60, 60, 69, 113, 113, 121, 123, 129, 134, 136, 147, 147, 149, 150, 157, 159, 161, 164, 167, 168, 179, 181, 191, 196, 205, 223], "ζ = 1/4*": [17, 17, 31, 31, 40, 41, 42, 51, 56, 59, 59, 60, 64, 114, 118, 119, 130, 132, 134, 137, 146, 146, 148, 149, 152, 157, 165, 167, 167, 168, 179, 180, 191, 196, 207, 221], "ζ = 1/2": [27, 27, 28, 28, 33, 33, 42, 42, 60, 60, 61, 61, 88, 88, 124, 124, 136, 136, 137, 137, 145, 145, 148, 148, 152, 152, 167, 167, 167, 167, 179, 179, 193, 193, 214, 214]}}, "density_of_states": {"bin_width_cm-1": 20, "percent_of_modes": [0, 12, 19, 4, 2, 7, 8, 21, 15, 7, 6, 0]}, "mean_frequency_cm-1": 117, "mean_frequency_by_element_cm-1": {"Cd": 96, "Zn": 139, "Te": 111, "Se": 151}, "debye_temperature_of_the_mean_frequency_K": 225, "widest_gap_cm-1": 0, "zero_point_energy_meV_per_atom": 21.8, "vibrational_free_energy_meV_per_atom": {"50 K": 20, "100 K": 13, "200 K": -16, "298 K": -56, "600 K": -223, "1000 K": -504}, "vibrational_entropy_J_per_K_mol_atoms": {"50 K": 8.6, "100 K": 19.4, "200 K": 34.4, "298 K": 43.9, "600 K": 61.0, "1000 K": 73.7}, "isochoric_heat_capacity_J_per_K_mol_atoms": {"50 K": 11.7, "100 K": 19.2, "200 K": 23.2, "298 K": 24.1, "600 K": 24.7, "1000 K": 24.9}, "isochoric_specific_heat_at_298_K_J_per_g_K": 0.232, "mean_on_site_force_constant_N_per_m": {"Cd": 80, "Zn": 88, "Te": 112, "Se": 122}, "rms_displacement_along_one_axis_at_298_K_Å": {"Cd": 0.147, "Zn": 0.132, "Te": 0.124, "Se": 0.117}, "rms_displacement_along_one_axis_at_0_K_Å": {"Cd": 0.048, "Zn": 0.051, "Te": 0.042, "Se": 0.045}, "rms_displacement_by_axis_at_298_K_Å": {"Cd": {"a": 0.143, "b": 0.147, "c": 0.15}, "Zn": {"a": 0.135, "b": 0.13, "c": 0.131}, "Te": {"a": 0.119, "b": 0.125, "c": 0.128}, "Se": {"a": 0.124, "b": 0.115, "c": 0.113}}}, "ground_state": {"method": "r²SCAN+rVV10", "program": "dft", "energy_above_hull_meV_per_atom": 30, "magnetic_order": "none"}, "notes_on_the_results": {"notes": ["The zone's boundary is listed only where a wave doubles the cell. The softest mode there has 45% of its kinetic energy on Cd and 40% on Te, and moves the atoms mostly along a. Cd moves furthest.", "The spectrum has no gap wider than 6 cm⁻¹."]}, "run_times": {"this_property": ["r²SCAN+rVV10 single point (12 atoms, 64 k-points): 38 s on 4 vCPUs (AMD EPYC).", "r²SCAN+rVV10 single point, 86 runs: from 13 s (12 atoms, 64 k-points) to 60 s (24 atoms, 32 k-points) on 16 vCPUs (AMD EPYC), summing to 50 min.", "r²SCAN DFPT permittivity and Born charges with their ground state (12 atoms, 72 k-points, 6×6×6 k-mesh for the density and further k-points of its own for the field's response): 8.9 min on 4 vCPUs (Intel Xeon 6975P-C).", "phonopy, phonon spectrum and thermal properties from given force constants (12 atoms): 3 s on 4 vCPUs (AMD EPYC).", "phonopy, phonon density of states from given force constants (12 atoms): 2 s on 4 vCPUs (AMD EPYC).", "phonopy, phonon dispersion from given force constants (12 atoms): 2 s on 4 vCPUs (AMD EPYC).", "Together these used 14 vCPU-hours."]}}